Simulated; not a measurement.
{"formula": "BeCdSn2P4", "space_group": "I-4", "property": "surface energy and band edges", "of": {"face": "(1 0 1)", "terminations": ["half a plane of Cd, with P at 0.46 Å beneath it as cut", "half a plane of Cd, with P at 0.71 Å beneath it as cut"]}, "method": {"name": "r²SCAN on a slab, with HSE06 for the band edges that are marked so", "program": "dft", "known_error": "In our tests on ten faces, ionisation energies were on average 0.4 eV off in HSE06 and 0.8 in r²SCAN, and up to 1.1 and 1.7 too low (MgO), and seven faces' affinities 0.3 and 0.4 eV off on average, and up to 0.9 and 1.2; the surface energy is untested."}, "notes": ["The band edges given are the crystal's own.", "The surface stress is rough: in our test on one face of a metal, it went from 0.8 to 1.9 N/m with the mesh and the thickness.", "The cut leaves half of one plane on each side, and a face that ends in a whole plane can have very different values.", "The cut breaks 5.6 Cd–P (2.54 Å), 2.8 Be–P (2.22 Å) and 2.8 Sn–P (2.54 Å) bonds per nm², for the two new faces together.", "The slab's two sides differ, so its energy and stress are their means, and any pair of numbers is in the order of the terminations.", "The slab is bare and stoichiometric. A learned potential (PET-OMat) chose its cut and starting positions, from which r²SCAN relaxed it, with its middle held. A reconstruction may have been missed.", "The values leave out spin–orbit coupling.", "The remaining notes are on the crystal's structure and ground state.", "The gap in r²SCAN is typically 20 to 30% too narrow, by our tests."], "caution": "Some of these results are doubtful; see the notes after them.", "structure": {"cell": {"a": 5.638, "c": 11.347}, "sites": [["Be", "2a", 0, 0, 0], ["Cd", "2c", 0, 0.5, 0.25], ["Sn", "2b", 0, 0, 0.5], ["Sn", "2d", 0, 0.5, 0.75], ["P", "8g", 0.2232, 0.2279, 0.8858]], "relaxed_in": "r²SCAN", "starting_structure": "a calculated one from the Open Quantum Materials Database", "slab": {"atoms": 64, "thickness_A": 20.2, "surface_cell": {"a": 5.64, "b": 12.67, "gamma": 90.0}}}, "values": {"mean_surface_energy_J_per_m2": 0.92, "ionisation_energy_eV": [4.97, 5.01], "electron_affinity_eV": [3.8, 3.84], "ionisation_energy_hse06_eV": [5.17, 5.15], "electron_affinity_hse06_eV": [3.59, 3.56], "work_function_eV": [4.83, 4.87], "mean_tensile_surface_stress_averaged_over_directions_N_per_m": 1.2, "outer_atoms_move_out_from_slab_middle_A": [{"Cd": -0.7}, {"Cd": -0.61}]}, "ground_state": {"method": "r²SCAN", "program": "dft", "energy_above_hull_meV_per_atom": 28, "magnetic_order": "none"}, "notes_on_the_results": {"notes": ["Relaxing forms new P–P bonds of 2.22 Å.", "It moves P atoms by up to 1.5 Å, so the values are of a face that has rearranged, and may no longer end as it was cut.", "The slab has no gap, because its faces have states of their own or charge passes between them. Moments or a larger reconstruction could open a gap and lower the energy.", "HSE06 was run on a mesh that is coarse for a slab with no gap, so its band edges are less sure.", "Another cut of this face, which the learned potential puts about as low or lower, wasn't calculated to the end or failed a check."]}, "run_times": {"this_property": ["The learned potential PET-OMat, first guess at the structure, which DFT may not use (8 atoms): 6 s on 4 vCPUs (AMD EPYC).", "The learned potential PET-OMat, screening and relaxations of candidate slabs, 3 runs (at most 128 atoms): from 72 s (1 face) to 3.9 min (14 faces) on 16 vCPUs, summing to 6.7 min.", "r²SCAN single point, 26 runs: from 9 s (40 atoms, 6 k-points, cell with vacuum) to 12 min (128 atoms, 24 k-points, cell with vacuum) on 16 vCPUs, summing to 61 min.", "r²SCAN single point, 6 runs: from 13 s (8 atoms, 60 k-points) to 39 s (16 atoms, 40 k-points) on 4 vCPUs (Intel Xeon), summing to 2.3 min.", "r²SCAN relaxation in a fixed cell (40 atoms, 6 k-points, cell with vacuum, 6 steps): 91 s on 4 vCPUs (Intel Xeon 6975P-C).", "r²SCAN relaxation in a fixed cell (80 atoms, 4 k-points, cell with vacuum, 12 steps): 9 s on one H100 GPU.", "r²SCAN single point, 4 runs: from 29 s (8 atoms, 210 k-points) to 1.7 min (40 atoms, 15 k-points, cell with vacuum) on 4 vCPUs, summing to 3.8 min.", "r²SCAN single point (80 atoms, 9 k-points, cell with vacuum): 6 s on one H100 GPU.", "r²SCAN relaxation in a fixed cell, 7 runs (cell with vacuum): from 36 s (64 atoms, 8 k-points, 7 steps) to 2.9 min (64 atoms, 12 k-points, 7 steps) on 16 vCPUs, summing to 12 min.", "r²SCAN single point with band energies, 3 runs (cell with vacuum): from 67 s (64 atoms, 15 k-points, bands at 17 k-points) to 10 min (128 atoms, 9 k-points, bands at 14 k-points) on 16 vCPUs, summing to 16 min.", "r²SCAN single point with band energies, 2 runs (8 atoms, bands at 1 k-point): 9 s (75 k-points) and 14 s (4×4×4 k-mesh) on 4 vCPUs (Intel Xeon).", "HSE06 single point with band energies (8 atoms, 75 k-points, bands at 3 k-points): 23 s on 16 vCPUs (AMD EPYC).", "HSE06 single point, 4 runs (cell with vacuum): from 2.3 min (48 atoms, 8 k-points) to 9.0 min (80 atoms, 4 k-points) on 16 vCPUs, summing to 18 min.", "Together these used 31 vCPU-hours and 14 s of an H100.", "These runs were for 6 cuts of its faces together."]}}